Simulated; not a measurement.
{"formula": "Y2ZnO4", "space_group": "C2/m", "property": "point defect", "of": {"defect": "Zr on Y's site", "site": ["Y", "4i", 0.1132, 0, 0.4517]}, "method": {"name": "HSE06 supercell at one k-point, with the atoms held where r²SCAN left them after a search in PBEsol, and corrected for its size", "program": "VASP 6.6.1, with our DFT code for the band gap and the permittivities, and pydefect 0.10.1 for the correction"}, "notes": ["Only the nearest neighbours are listed, so longer bonds may be left out.", "The remaining notes are on the crystal's structure and ground state.", "The gap in r²SCAN is typically 20 to 30% too narrow, by our tests."], "caution": "Some of these results are doubtful; see the notes after them.", "structure": {"cell": {"a": 13.357, "b": 3.541, "c": 9.724, "beta": 121.08}, "sites": [["Y", "4i", 0.1132, 0, 0.4517], ["Y", "4i", 0.3433, 0, 0.1874], ["Zn", "4i", 0.349, 0, 0.7898], ["O", "4i", 0.0809, 0, 0.6544], ["O", "4i", 0.2548, 0, 0.3677], ["O", "4i", 0.298, 0, 0.9326], ["O", "4i", 0.4546, 0, 0.7211]], "relaxed_in": "r²SCAN", "starting_structure": "a guess, made by putting other elements into another crystal's structure, and relaxing or resizing it with learned potentials"}, "values": {"host_band_gap_eV": 4.63, "stable_charges": null, "transition_levels": [{"charges": "+1/-1", "above_valence_band_eV": null, "below_conduction_band_eV": null}]}, "ground_state": {"method": "r²SCAN", "program": "our DFT code", "energy_above_hull_meV_per_atom": 63, "magnetic_order": "none"}, "notes_on_the_results": {"notes": ["Charges from +1 to −1 were calculated, in a supercell of 70 atoms whose images lie 9.7 Å apart. There, at one mean-value k-point, away from Γ, VASP relaxed 13 defect structures with PBEsol, and then, with r²SCAN, the best at each charge that the defect held. A relaxation stops, often at its first step in the second functional, once it is predicted to gain under 4 meV more in the first or 8 meV in the second, and that gain is counted. One that runs out of steps may have up to 50 meV left. The size correction (after Kumagai and Oba) uses a static permittivity of 11 to 25 by axis. Of two sites it is on the one that is lowest at a charge of +1, by 0.15 eV in PBEsol. Its other charges were started only there, and on another site its levels may differ.", "VASP then ran HSE06 on two of the defect's structures and on the perfect cell, with the atoms held. Those are the states that were stable in r²SCAN or might become so, with any other spin that lay lowest in PBEsol but that neither of the two could hold, and the hybrid hasn't tested any other charge. The valence-band top is the perfect cell's highest level, moved by r²SCAN's step from its k-point to the true top, and the gap of 4.6 eV is HSE06's by our DFT code.", "The study in r²SCAN has these doubts. At a charge of −1, but for the move of the conduction-band bottom to HSE06's, electrons are bound hardly more deeply than in the perfect crystal, if at all, and may lie on the host. So that charge isn't counted. Whether a charge more negative than 0 is stable isn't known, since that turns on an energy that this method can't give. The hybrid ran only on its structures, so a level beside a charge of −1 isn't settled here either.", "As the Fermi level rises through the gap, the defect's charge seems to go from +1 to −1. (+1/−1) isn't settled: at a charge of 0, the search for a trapped electron found only one that has at most a quarter of its orbital on any one atom, and whose depth this method can't give. Such a carrier can still be a small polaron that one atom shares with its neighbours. By r²SCAN or r²SCAN+rVV10, with the self-interaction taken out, most that we examined had over two thirds of their orbital on seven atoms. Whatever that state's energy, the charges +1 and −1 cross 3.60 eV above the valence-band top and 1.03 eV below the conduction-band bottom, so the donor level is at least that deep. The charge of −1 may not be stable at all, since the state at a charge of 0 may lie lower.", "Counting from the valence-band top, the study from r²SCAN's energies, in the same gap, has (+1/−1) unsettled at 3.43 eV. Not all of that study's levels are settled.", "At a charge of +1, it has 7 O at 2.09 to 2.37 Å, where Y had 7 O at 2.23 to 2.48 Å. At a charge of −1, it has 7 O at 2.11 to 2.34 Å, where Y had 7 O at 2.23 to 2.48 Å, and 4 Zn atoms have moved 0.7 to 0.9 Å off their sites.", "At a charge of −1 at least one starting structure didn't settle, or rearranged the whole cell, and is left out. Where Zr has a partly filled d or f shell, its levels are less sure, since its structures and spins come from semilocal functionals, and a hybrid too can misplace such a shell.", "HSE06 often makes so wide a gap too narrow, by a few tenths of an eV or, in the widest, by over 2 eV, so levels may lie further from one edge or both than is given, and one just inside the true gap may be missed."], "on_the_method": {"known_error": "Twenty donors' levels were 0.13 eV from measured ones on average, but the eight deeper than 0.1 eV were 0.3 off and the worst 1.2."}}, "run_times": {"this_property": ["Our DFT code, r²SCAN single point (14 atoms, 54 k-points): 9 s on 4 vCPUs (Intel Xeon).", "Our DFT code, HSE06 single point with band energies (14 atoms, 36 k-points, bands at 2 k-points): 43 s on 16 vCPUs (Intel Xeon).", "Our DFT code, r²SCAN single point with band energies (14 atoms, 108 k-points, bands at 4 k-points): 16 s on 4 vCPUs (Intel Xeon).", "Our DFT code, r²SCAN DFPT Γ-point phonons, permittivity and Born charges with their ground state (14 atoms, 54 k-points, further k-points of its own for the field's response): 34 s on 16 vCPUs (AMD EPYC).", "pydefect, finite-size charge corrections, 21 runs: 2 to 4 s each on 4 vCPUs, summing to 51 s.", "Its runs, timed or not, include those on the perfect crystal, and the semilocal search for the defect's structures."]}}